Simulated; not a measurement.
{"formula": "V3Se4", "space_group": "C2/m", "property": "dilute substitutional solute", "of": {"solute": "Cr"}, "method": {"name": "r²SCAN supercell, relaxed in a fixed cell and corrected for its strain", "program": "dft", "known_error": "In pure non-magnetic metals, plain r²SCAN missed 22 measured heats of solution by 0.13 eV on average and up to 0.5, 32 changes of volume by 0.6 Å³ and up to 3.8, with transition metals' the worst, and 18 bindings with a vacancy by 0.07 eV and up to 0.2, and all three heats at saturation were 0.3 to 0.7 eV too high; no compound was checked; no magnet was checked in this functional."}, "notes": ["One atom of Cr took the place of one of V or Se in an antiferromagnetic supercell of 56 atoms that repeats every 9.7 Å, and the atoms were relaxed in the fixed cell. Each of four unlike sites was calculated.", "An element's sites are numbered in the order in which the structure lists them.", "The remaining notes are on the crystal's structure and ground state.", "r²SCAN can give a metal moments that are too large, or that the real one lacks, and can choose the wrong order.", "r²SCAN's large moments on V made several metals' volumes over 5% too large in our tests."], "caution": "Some of these results are doubtful; see the notes after them.", "structure": {"cell": {"a": 13.303, "b": 3.601, "c": 6.352, "beta": 116.88}, "sites": [["V", "2a", 0, 0, 0], ["V", "4i", 0.2571, 0, 0.2914], ["Se", "4i", 0.1146, 0, 0.4479], ["Se", "4i", 0.3647, 0, 0.0257]], "relaxed_in": "r²SCAN", "starting_structure": "a measured one from the Crystallography Open Database"}, "values": {"replaces": "V", "site": ["V", "4i", 0.2571, 0, 0.2914], "heat_of_solution_from_its_element_eV": -1.33, "chemical_potential_of_the_replaced_atom_for_that_heat_from_its_element_eV": -1.92, "heat_of_solution_at_saturation_eV": 0.15, "change_of_volume_Å3_per_solute_atom": 1.8, "solute_moment_μB": 2.8}, "ground_state": {"method": "r²SCAN", "program": "dft", "energy_above_hull_meV_per_atom": 0, "magnetic_order": "antiferromagnetic"}, "notes_on_the_results": {"notes": ["Its heat of solution on V2 is −1.33 eV, counted from antiferromagnetic bcc Cr (space group Im-3m), so dissolving it gives off heat. That is for the growth of the host that favours the solute most, with a chemical potential, counted from the element at 0 K, of −1.92 eV for V, in equilibrium with solid V₅Se₈ from the Materials Project. The heat would be −1.30 eV on V1, 2.54 eV on Se2 and 2.67 eV on Se1, in the growth that favours each. So those differences needn't be site preferences. The Cr prefers the site of V2 to that of Se2 by 4.45 eV where the host is grown poorest in V, and the site of V2 to that of Se2 by 3.09 eV where it is poorest in Se. At saturation the heat on V2 is 0.15 eV, with chemical potentials, counted from the elements at 0 K, of −0.70 eV for Cr and −1.14 eV for V, in equilibrium with solid Cr₂VSe₄ (structure by analogy). That heat depends on how stable solid Cr₂VSe₄ really is, for which only a predicted structure was used. The higher the heat at saturation, the less dissolves. r²SCAN puts the magnetic metal Cr too low in energy beside many of its compounds, so a heat that is counted from it may be some tenths of an eV too high, above all where the solute loses its moment.", "With the Cr on V2, relaxing moves the nearest atoms: 6 Se by between 0.13 Å inwards and 0.04 Å outwards. The Cr ends 0.15 Å off the site, and as nearest neighbours has 6 Se at 2.49 to 2.64 Å. By the cell's stress and the host's bulk modulus, each atom of Cr would swell the crystal by 1.8 Å³, or 9% of a mean atom's volume. The Cr has a moment of 2.84 μB. A real solute's may fluctuate or be screened, which this calculation can't show, and its size and heat depend on it. The cell has a net moment of 1.02 μB, along the solute's.", "On V1 the Cr would change the volume by −0.7 Å³, has a moment of 2.90 μB, and has 6 Se at 2.54 to 2.58 Å. On Se2 it would change the volume by +10.5 Å³, ends 2.67 Å off the site, has a moment of 3.27 μB, and has 5 Se at 2.50 to 2.77 Å and 1 V at 2.95 Å. On Se1 it would change the volume by −2.3 Å³, ends 0.79 Å off the site, has a moment of 3.87 μB, and has 2 Se at 2.67 to 3.12 Å and 4 V at 2.72 to 3.08 Å.", "No site between the atoms was calculated. Each cell was relaxed again after the Cr had been pushed 0.3 Å off its place, so that no symmetry could hold it. That gained no more than 0.02 eV. A lower form may still have been missed. Zero-point motion and the entropy of vibrations are left out.", "Only the neutral solute was calculated. The host's bands only touch or overlap slightly, so the real crystal may have a gap, and a charged solute may then cost less.", "The remaining notes are on the crystal's structure and ground state.", "Its volume ends 6% larger than in the measured structure from which it began, which is beyond the usual error.", "In its magnetic order, a distortion strains the crystal by up to 1.1% and shifts atoms by up to 0.04 Å, which is averaged out in the structure that is given.", "The ground state's bands, in r²SCAN, touch or overlap only slightly, and that functional can close a real gap."]}, "run_times": {"this_property": ["Choice of a supercell: 2 s on 16 vCPUs (Intel Xeon).", "r²SCAN single point (14 atoms, 600 k-points, spin-polarised): 47 s on 16 vCPUs (AMD EPYC).", "r²SCAN single point, 14 runs (spin-polarised): from 50 s (14 atoms, 600 k-points) to 11 min (56 atoms, 150 k-points) on 16 vCPUs (AMD EPYC), summing to 53 min.", "r²SCAN relaxation in a fixed cell, 13 runs (56 atoms, 18 k-points, spin-polarised): from 87 s (4 steps) to 13 min (23 steps) on 16 vCPUs (AMD EPYC), summing to 52 min.", "Together these used 28 vCPU-hours.", "Its runs, timed or not, include those on the perfect crystal, but not any shared ones behind its elements' energies and its competing phases."]}}